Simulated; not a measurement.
{"formula": "Na3NiMn3S8", "space_group": "R-3m", "property": "relaxed structure and formation energy", "method": {"name": "r²SCAN", "program": "dft", "known_error": "On magnetic metals in our tests, it missed measured formation enthalpies by 0.08 eV per atom and volumes by 2% on average. Its competing phases and elements may have used any of our builds. Put on one zero, their energies agreed within 0.13 meV per atom in nine of ten, but about one magnetic run in fifty ended in another state."}, "notes": ["A learned potential took the relaxation's first steps, and DFT finished it. No distortion of lower symmetry was looked for, except any that an order of spins or orbitals brings, so the crystal may be unstable against one.", "The hull is built from a list of measured and predicted phases of these elements, in the same method. Most of those were relaxed by a learned potential and then loosely by DFT, which in a few left the potential's cell as it was.", "In our tests the cohesive energies of 22 transition metals missed by 0.4 eV per atom on average, and a compound carries its elements' errors in proportion.", "The states at the Fermi level are averaged over about 0.1 eV.", "A label such as S1 counts that element's sites, in the structure's order.", "Our list of phases has no other structure of this formula, so none was compared.", "Without a U, r²SCAN can turn an insulating sulfide or selenide with moments into a metal, as r²SCAN did GaV₄S₈ in our tests, though most such metals had no gap in HSE06 either.", "r²SCAN can give a metal moments that are too large, or that the real one lacks, and can choose the wrong order."], "caution": "Some of these results are doubtful; see the notes after them.", "structure": {"cell": {"a": 6.997, "c": 19.874}, "sites": [["Na", "9d", 0.5, 0, 0.5], ["Ni", "3a", 0, 0, 0], ["Mn", "9e", 0.5, 0, 0], ["S", "6c", 0, 0, 0.265], ["S", "18h", 0.1696, 0.8304, 0.6025]], "relaxed_in": "r²SCAN", "before_relaxation": {"source": "a calculated one from the Alexandria database", "space_group": "R-3m", "cell": {"a": 6.878, "c": 19.822}, "sites": [["Na", "9d", 0.5, 0, 0.5], ["Ni", "3a", 0, 0, 0], ["Mn", "9e", 0.5, 0, 0], ["S", "6c", 0, 0, 0.2686], ["S", "18h", 0.1666, 0.8334, 0.6043]]}}, "values": {"formation_energy_eV_per_atom": -0.943, "energy_above_hull_meV_per_atom": 60, "cohesive_energy_eV_per_atom": 3.69, "band_gap_eV": 0.0, "states_at_fermi_level_per_eV_per_atom": 0.38, "unenhanced_sommerfeld_coefficient_mJ_per_K2_per_mol_of_atoms": 0.89, "density_g_per_cm3": 3.25, "volume_Å3_per_atom": 18.72, "magnetic_order": "ferrimagnetic", "kind_of_order_is_decided_in_this_method": false, "net_moment_μB_per_formula_unit": 2.68, "dimensions_of_bonding": 3, "is_polar": false, "nearest_neighbours_Å": {"Ni–S": 2.36, "Mn–S": 2.4, "Na–S": 2.81}, "neighbours": {"Na": "6 S (2 at 2.81 and 4 at 2.86 Å) [NaS₆ octahedron, angles 74 to 106°]", "Ni": "6 S at 2.36 Å [NiS₆ octahedron, angles 86 to 94°]", "Mn": "6 S (4 at 2.40 and 2 at 2.43 Å) [MnS₆ octahedron, angles 85 to 95°]", "S1": "3 Mn at 2.43 Å and 3 Na at 2.81 Å", "S2": "1 Ni at 2.36 Å, 2 Mn at 2.40 Å and 2 Na at 2.86 Å"}, "shortest_distances_of_other_pairs_Å": {"Na–Na": 3.5, "Ni–Mn": 3.5, "Mn–Mn": 3.5, "Na–Ni": 3.88, "Na–Mn": 3.88}, "lowest_mixture_of_other_formulas": [{"formula": "NaMnS2", "space_group": "Pmn2_1", "share_of_atoms": 0.8, "formation_energy_eV_per_atom": -1.146, "structure_is_by_analogy": true}, {"formula": "NiS2", "space_group": "Pa-3", "share_of_atoms": 0.2, "formation_energy_eV_per_atom": -0.429, "structure_is_from": "the Materials Project"}], "energy_above_that_mixture_meV_per_atom": 60}, "notes_on_the_results": {"notes": ["Through its 6 S, Na shares edges with 4 Na, 2 Ni and 4 Mn, and corners with 6 Mn. Through its 6 S, Ni shares edges with 6 Na and 6 Mn. Through its 6 S, Mn shares edges with 4 Na, 2 Ni and 4 Mn, and corners with 6 Na.", "The formation energy is relative to bcc Na, ferromagnetic fcc Ni, antiferromagnetic δ-Mn (lower in r²SCAN than its usual form) and orthorhombic S₈.", "The magnetic order is undecided, since the lowest states are too close to rank with confidence.", "In its magnetic order, a distortion strains the crystal by up to 1.4% and shifts atoms by up to 0.06 Å, which is averaged out in the structure that is given. Before that averaging, 1/3 of Mn has 6 S (2 at 2.35 and 4 at 2.45 Å) and 2/3 has 6 S (2 at 2.35, 2 at 2.42 and 2 at 2.47 Å); Ni has 6 S (2 at 2.29 and 4 at 2.39 Å)."]}, "run_times": {"relaxation_and_ground_state": ["The learned potential PET-OMat, first guess at the structure, which DFT may not use (15 atoms): 12 s on 4 vCPUs (AMD EPYC).", "r²SCAN single point, 4 runs (15 atoms, spin-polarised): from 29 s (5×5×5 k-mesh, light settings) to 36 s (50 k-points) on 4 vCPUs (Intel Xeon), summing to 2.1 min.", "r²SCAN single point, 14 runs (spin-polarised): from 7 s to 46 s (both of those: 30 atoms, 64 k-points, light settings) on 16 vCPUs, summing to 5.0 min.", "r²SCAN relaxation (15 atoms, 196 k-points, spin-polarised, 7 steps): 73 s on 16 vCPUs (AMD EPYC).", "r²SCAN relaxation (15 atoms, 162 k-points, spin-polarised, 7 steps): 32 s on 16 vCPUs (Intel Xeon).", "r²SCAN single point with band energies (15 atoms, 400 k-points, bands at 242 k-points, spin-polarised): 66 s on 16 vCPUs (Intel Xeon).", "Together these used 2.2 vCPU-hours."]}}